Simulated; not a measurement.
{"formula": "K2HgMnCl6", "space_group": "P-1", "property": "orbital make-up of the electronic states", "method": {"name": "r²SCAN+U+rVV10 (U = 1.7 eV on Mn), with Löwdin's projections of the states", "program": "our DFT code", "known_error": "In our tests on eleven compounds of Cr to Ni, VASP's U, which acts on other orbitals than our DFT code's, gave the d states 1 to 9 points more of the valence edge, in one made the lowest empty state another band's, and moved the d states' centre up by up to 0.4 eV and the anion's p down by up to 0.6 in the five where those were compared, while another choice of orbitals often changes a share by 10 to 60% of itself."}, "notes": ["Our DFT code projects the states on free atoms' orbitals, made orthogonal by Löwdin's method, and our own script averages over energy, so counts and shares are approximate.", "A shell's centre is the mean energy of the middle 80% of its filled states, over all its element's atoms, and its marks are the means around their 10% and 90% points. Its count includes its share of the bonds, so a formally empty shell has one too.", "Energies are from the valence-band top, and states are counted down to −12 eV, or −17 for K 3p, Hg 5d and Cl 3p. A shell may have gaps between its marks, so its centre is a mean and needn't be a level. Weight in a distant band can pull a mark far out, and the centre too.", "The U lowers the filled states of the shell that it acts on and raises the empty ones, so these figures depend on its size.", "The shares of the highest filled and the lowest empty state are means over any states that are degenerate with them. Those within 0.3 eV can differ, since a flatter band nearby can outweigh that state.", "These states are calculated without spin–orbit coupling, which would split Hg 5d.", "The remaining notes are on the crystal's structure and ground state.", "In our tests on five chlorides and bromides, the gap in r²SCAN with a U was up to 1.5 eV too narrow.", "r²SCAN+U+rVV10 can choose the wrong magnetic order, or give one to a crystal that really has none."], "caution": "Some of these results are doubtful; see the notes after them.", "structure": {"cell": {"a": 6.996, "b": 7.189, "c": 7.052, "alpha": 118.73, "beta": 90.27, "gamma": 119.07}, "sites": [["K", "2i", 0.2556, 0.499, 0.7389], ["Hg", "1a", 0, 0, 0], ["Mn", "1f", 0.5, 0, 0.5], ["Cl", "2i", 0.1916, 0.0023, 0.6793], ["Cl", "2i", 0.3037, 0.9654, 0.173], ["Cl", "2i", 0.2767, 0.5185, 0.2841]], "relaxed_in": "r²SCAN+U+rVV10 (U = 1.7 eV on Mn)", "starting_structure": "a calculated one from the Alexandria database"}, "values": {"filled_shells": {"K 3p": {"electrons_per_atom": 6.0, "centre_eV": -12.53, "lower_mark_eV": -12.6, "upper_mark_eV": -12.5}, "Hg 5d": {"electrons_per_atom": 10.0, "centre_eV": -6.11, "lower_mark_eV": -6.5, "upper_mark_eV": -4.1}, "Mn 3d": {"electrons_per_atom": 5.2, "centre_eV": -3.19, "lower_mark_eV": -4.4, "upper_mark_eV": -1.1}, "Cl 3p": {"electrons_per_atom": 5.7, "centre_eV": -2.45, "lower_mark_eV": -4.6, "upper_mark_eV": -1.4}}, "shares_within_0.3_eV_of_the_valence_band_top_percent": {"Cl 3p": 66, "Mn 3d": 26, "Hg 5d": 6, "the rest": 2}, "shares_within_0.3_eV_of_the_conduction_band_bottom_percent": {"Cl 3p": 22, "the rest": 78}, "shares_of_the_highest_filled_state_percent": {"Cl 3p": 67, "Mn 3d": 25, "Hg 5d": 6, "the rest": 1}, "shares_of_the_lowest_empty_state_percent": {"Cl 3p": 18, "the rest": 81}}, "ground_state": {"method": "r²SCAN+U+rVV10", "program": "our DFT code", "energy_above_hull_meV_per_atom": 31, "magnetic_order": "antiferromagnetic"}, "notes_on_the_results": {"notes": ["The highest energy at which K 3p holds most of the states is −12.45 eV, and the next band begins 5.75 eV above that.", "The rest of the states lies in shells that aren't named, such as most elements' outer s, or in no orbital, as between the atoms. At the conduction-band bottom it is so large that the named shells are a poor description. Most metals' empty p shells aren't projected on, so their neighbours' counts and shares take in part of that weight."]}, "run_times": {"this_property": ["Our DFT code, r²SCAN+U+rVV10 single point with density of states (20 atoms, 48 k-points, 384-point k-mesh for the density of states, spin-polarised): 12 min on 16 vCPUs (Intel Xeon)."]}}